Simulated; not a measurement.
{"formula": "YVO2(SeO3)2", "space_group": "Aem2", "property": "electric field gradients and quadrupole couplings", "method": {"name": "r²SCAN", "program": "dft", "known_error": "In our tests on 74 crystals, 83 quadrupole couplings of various elements lay typically 10% from the measured ones, and within 25% four times in five, though small ones can be far off."}, "notes": ["The gradients are for atoms at rest. Vzz is the tensor's principal value of largest size. A coupling is the size of eQVzz/h, for the isotope's tabulated quadrupole moment Q (Stone, IAEA, INDC(NDS)-0833, 2021). A site's number counts its element's sites in the structure's order.", "The remaining notes are on the crystal's structure and ground state.", "The gap in r²SCAN is typically 20 to 30% too narrow, by our tests."], "values": {"sites": {"Y": {"Vzz_1e21_V_per_m2": -1.86, "asymmetry": 0.33}, "V": {"Vzz_1e21_V_per_m2": -4.54, "asymmetry": 0.77, "Vzz_axis": "along b", "isotope": "51V", "quadrupole_coupling_size_MHz": 5.71, "highest_NQR_line_MHz": 1.15}, "Se1": {"Vzz_1e21_V_per_m2": -38.1, "asymmetry": 0.09}, "Se2": {"Vzz_1e21_V_per_m2": -36.1, "asymmetry": 0.02}, "O1": {"Vzz_1e21_V_per_m2": -1.92, "asymmetry": 0.59, "isotope": "17O", "quadrupole_coupling_size_MHz": 1.19, "highest_NQR_line_MHz": 0.336}, "O2": {"Vzz_1e21_V_per_m2": 15.0, "asymmetry": 0.18, "isotope": "17O", "quadrupole_coupling_size_MHz": 9.29, "highest_NQR_line_MHz": 2.77}, "O3": {"Vzz_1e21_V_per_m2": 14.0, "asymmetry": 0.1, "isotope": "17O", "quadrupole_coupling_size_MHz": 8.69, "highest_NQR_line_MHz": 2.6}, "O4": {"Vzz_1e21_V_per_m2": -6.86, "asymmetry": 0.29, "isotope": "17O", "quadrupole_coupling_size_MHz": 4.24, "highest_NQR_line_MHz": 1.25}, "O5": {"Vzz_1e21_V_per_m2": 13.3, "asymmetry": 0.2, "isotope": "17O", "quadrupole_coupling_size_MHz": 8.24, "highest_NQR_line_MHz": 2.45}, "O6": {"Vzz_1e21_V_per_m2": 13.5, "asymmetry": 0.37, "isotope": "17O", "quadrupole_coupling_size_MHz": 8.35, "highest_NQR_line_MHz": 2.44}}}, "structure": {"cell": {"a": 10.58, "b": 7.255, "c": 8.055}, "sites": [["Y", "4a", 0, 0, 0], ["V", "4b", 0.5, 0, 0.0095], ["Se", "4c", 0.2021, 0.25, 0.311], ["Se", "4c", 0.2738, 0.25, 0.8523], ["O", "4b", 0.5, 0, 0.2079], ["O", "4c", 0.1229, 0.25, 0.9269], ["O", "4c", 0.1375, 0.25, 0.5093], ["O", "4c", 0.4664, 0.25, 0.4711], ["O", "8d", 0.1122, 0.0697, 0.2433], ["O", "8d", 0.3242, 0.0626, 0.9665]], "relaxed_in": "r²SCAN", "starting_structure": "a measured one from the Crystallography Open Database"}, "ground_state": {"method": "r²SCAN", "program": "dft", "energy_above_hull_meV_per_atom": 14, "magnetic_order": "none"}, "notes_on_the_results": {"notes": ["By Löwdin's projections, V's d orbitals hold 3.19 electrons, and dxy + dx²−y² − (dxz + dyz)/2 − dz² is +0.04, with z along the axis of Vzz. These counts move charge from anions to cations, so they compare only between sites with like neighbours, and to about 0.03 electron. A positive imbalance makes Vzz more positive, but uneven p orbitals, which aren't counted, often outweigh it."]}, "run_times": {"this_property": ["r²SCAN single point with electric field gradients (24 atoms, 144 k-points): 14 s on 16 vCPUs (AMD EPYC).", "r²SCAN single point (24 atoms, 144 k-points): 18 s on 16 vCPUs (AMD EPYC).", "Together these used 8.5 vCPU-minutes."]}}